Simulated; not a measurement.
{"formula": "Mg6NiFeO8", "space_group": "Pmmm", "property": "effective masses", "method": {"name": "r²SCAN+U without spin–orbit coupling or phonons, as the bare bands' conductivity masses, averaged over each edge's carriers at 300 K", "program": "The DFT code and BoltzTraP2 26.3.1"}, "notes": ["A carrier's mass is the harmonic mean over directions.", "The distance to the next band is the least at one k-point, among the states within 0.1 eV of the edge.", "The moments are held in their order, which a real crystal may have lost at 300 K. Another order, even of nearly the same energy, can halve or double a heavy mass.", "Values are capped at 50 mₑ. A heavier mass is only rough, and the interpolation's noise can make it far too light.", "The calculated cell is nearly 16 copies of a smaller one. That folds the bands, so the next band can be the same one, brought from another wavevector.", "These masses can depend strongly on the U, and with the same U two codes differed by a quarter in one of our tests. Real carriers in such a crystal may hop as small polarons, which are left out.", "The remaining notes are on the crystal's structure and ground state.", "In our tests on oxides, the gap in r²SCAN with a U missed measured ones by 0.5 eV on average, and was about as often too wide as too narrow.", "r²SCAN+U can choose the wrong magnetic order, or give one to a crystal that really has none.", "With a U, an order of the d orbitals can distort a crystal far more than it really does."], "caution": "Some of these results are doubtful; see the notes after them.", "structure": {"cell": {"a": 4.19, "b": 4.235, "c": 8.469}, "sites": [["Mg", "1a", 0, 0, 0], ["Mg", "1c", 0, 0, 0.5], ["Mg", "2r", 0, 0.5, 0.2456], ["Mg", "2s", 0.5, 0, 0.2488], ["Ni", "1f", 0.5, 0.5, 0], ["Fe", "1h", 0.5, 0.5, 0.5], ["O", "1b", 0.5, 0, 0], ["O", "1d", 0.5, 0, 0.5], ["O", "1e", 0, 0.5, 0], ["O", "1g", 0, 0.5, 0.5], ["O", "2q", 0, 0, 0.2504], ["O", "2t", 0.5, 0.5, 0.2443]], "relaxed_in": "r²SCAN+U (U = 2.4 eV on Ni and 2.5 eV on Fe)", "starting_structure": "a calculated one from the Alexandria database"}, "values": {"electron_mass_mₑ": 2.6, "electron_masses_by_direction_mₑ": {"along b": 1.9, "along a": 2.0, "along c": 6.9}, "electron_density_of_states_mass_mₑ": 2.5, "effective_density_of_conduction_states_at_300_K_per_cm3": 1e+20, "distance_to_the_next_conduction_band_of_its_spin_eV": 0.32, "hole_mass_mₑ": 20, "hole_masses_by_direction_mₑ": {"along b": 8.4, "along c": 33, "along a": "over 50"}, "hole_density_of_states_mass_mₑ": 16, "effective_density_of_valence_states_at_300_K_per_cm3": 1.6e+21, "distance_to_the_next_valence_band_of_its_spin_eV": 0.84}, "ground_state": {"method": "r²SCAN+U", "program": "dft", "energy_above_hull_meV_per_atom": 18, "magnetic_order": "antiferromagnetic"}, "notes_on_the_results": {"notes": ["Holes: 8.36 mₑ along b, 32.7 along c and 400 along a, with a harmonic mean of 19.6. Their density-of-states mass, with all bands and valleys, is 15.9 mₑ. At the edge's own wavevector, the next band of its spin lies 1.27 eV lower. Among the states within 0.1 eV of the edge, that vertical distance falls to about 0.84 eV.", "The remaining notes are on the crystal's structure and ground state.", "The crystal's structure is within 0.1 Å of space group P4/mmm.", "The crystal's relaxation began in space group P4/mmm with 16 atoms in the primitive cell, and didn't keep that symmetry.", "The lowest calculated mixture of competing phases rests on the fitted energy of Ni, with which that metal's compounds are usually off by 0.1 eV for each of its atoms, and seldom by over 0.3. Alloys and other metal-rich compounds of Ni are left out in r²SCAN+U, and one of them might lower the mixture."], "on_the_method": {"known_error": "We have no test on magnets or on bands as narrow as its holes', whose masses depend strongly on the functional and the U, and whose real carriers often hop as small polarons."}}, "run_times": {"this_property": ["r²SCAN+U single point with band energies, 5 runs (32 atoms, 150 k-points, spin-polarised): from 24 s (bands at 29 k-points) to 1.8 min (bands at 320 k-points) on 16 vCPUs (AMD EPYC), summing to 5.7 min.", "BoltzTraP2, band interpolation and Boltzmann transport (32 atoms, 6 bands, 348 irreducible k-points): 6 s on 4 vCPUs (AMD EPYC).", "Together these used 92 vCPU-minutes."]}}